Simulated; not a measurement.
{"formula": "Na3LiZn2H8", "space_group": "P-3m1", "property": "orbital make-up of the electronic states", "method": {"name": "r²SCAN, with Löwdin's projections of the states", "program": "our DFT code", "known_error": "In our tests on 61 crystals, our DFT code and VASP agreed within 0.05 eV on a centre and 1 point on a share nine times in ten, but another choice of orbitals often changes a share by 10 to 60% of itself, and typically moves a centre by 0.1 eV, or by 0.3 for an early metal's d and 0.7 for a metal's p."}, "notes": ["Our DFT code projects the states on free atoms' orbitals, made orthogonal by Löwdin's method, and our own script averages over energy, so counts and shares are approximate.", "A shell's centre is the mean energy of the middle 80% of its filled states, over all its element's atoms, and its marks are the means around their 10% and 90% points. Its count includes its share of the bonds, so a formally empty shell has one too.", "In our tests against measurement (in arXiv:1505.05245 and arXiv:2007.11150), r²SCAN put the d states of Zn and Cd 1.6 to 3.2 eV too high.", "Energies are from the valence-band top, and states are counted down to −12 eV, or −17 for Zn 3d. A shell may have gaps between its marks, so its centre is a mean and needn't be a level. Weight in a distant band can pull a mark far out, and the centre too.", "The shares of the highest filled and the lowest empty state are means over any states that are degenerate with them. Those within 0.3 eV can differ, since a flatter band nearby can outweigh that state.", "The remaining notes are on the crystal's structure and ground state.", "The gap in r²SCAN is typically 20 to 30% too narrow, by our tests."], "caution": "Some of these results are doubtful; see the notes after them.", "structure": {"cell": {"a": 5.26, "c": 6.628}, "sites": [["Na", "1a", 0, 0, 0], ["Na", "2d", "1/3", "2/3", 0.3431], ["Li", "1b", 0, 0, 0.5], ["Zn", "2d", "1/3", "2/3", 0.7828], ["H", "2d", "1/3", "2/3", 0.0206], ["H", "6i", 0.1681, 0.8319, 0.6828]], "relaxed_in": "r²SCAN", "starting_structure": "a calculated one from the Alexandria database"}, "values": {"filled_shells": {"Zn 3d": {"electrons_per_atom": 10.0, "centre_eV": -5.41, "lower_mark_eV": -5.7, "upper_mark_eV": -4.5}, "H 1s": {"electrons_per_atom": 1.6, "centre_eV": -2.09, "lower_mark_eV": -5.5, "upper_mark_eV": -0.3}}, "shares_within_0.3_eV_of_the_valence_band_top_percent": {"H 1s": 86, "Zn 3d": 8, "the rest": 6}, "shares_within_0.3_eV_of_the_conduction_band_bottom_percent": {"H 1s": 4, "the rest": 95}, "shares_of_the_highest_filled_state_percent": {"H 1s": 87, "Zn 3d": 8, "the rest": 5}, "shares_of_the_lowest_empty_state_percent": {"H 1s": 1, "Zn 3d": 1, "the rest": 99}}, "ground_state": {"method": "r²SCAN", "program": "our DFT code", "energy_above_hull_meV_per_atom": 3, "magnetic_order": "none"}, "notes_on_the_results": {"notes": ["The rest of the states lies in shells that aren't named, such as most elements' outer s, or in no orbital, as between the atoms. At the conduction-band bottom it is so large that the named shells are a poor description. Most metals' empty p shells aren't projected on, so their neighbours' counts and shares take in part of that weight."]}, "run_times": {"this_property": ["Our DFT code, r²SCAN single point with density of states (14 atoms, 144 k-points, 1,296-point k-mesh for the density of states): 12 s on 16 vCPUs (Intel Xeon)."]}}